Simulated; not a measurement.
{"formula": "SbH3SO4F6", "space_group": "P-1", "property": "electric field gradients and quadrupole couplings", "method": {"name": "r²SCAN+rVV10", "program": "dft", "known_error": "In our tests on 74 crystals, 83 quadrupole couplings of various elements lay typically 10% from the measured ones, and within 25% four times in five, though small ones can be far off."}, "notes": ["The gradients are for atoms at rest. Vzz is the tensor's principal value of largest size. A coupling is the size of eQVzz/h, for the isotope's tabulated quadrupole moment Q (Stone, IAEA, INDC(NDS)-0833, 2021). A site's number counts its element's sites in the structure's order.", "Spin–orbit coupling is left out, which can move the gradients at and beside Sb. In our tests it moved some heavy elements' by next to nothing, and Bi's in Bi₂Se₃ by over half.", "Our tests had no ²H. Where water or a CH₃, NH₃ or NH₄ group turns, a measured coupling is an average, and can be far smaller.", "The remaining notes are on the crystal's structure and ground state.", "In a crystal of molecules, the gap in r²SCAN+rVV10 was typically 35 to 45% narrower than by G₀W₀ in our tests."], "caution": "Some of these results are doubtful; see the notes after them.", "structure": {"cell": {"a": 4.958, "b": 7.676, "c": 9.418, "alpha": 87.33, "beta": 74.43, "gamma": 88.75}, "sites": [["Sb", "2i", 0.163, 0.2496, 0.3233], ["H", "2i", 0.1682, 0.0151, 0.8358], ["H", "2i", 0.1756, 0.4712, 0.8452], ["H", "2i", 0.4273, 0.7231, 0.4126], ["S", "2i", 0.4219, 0.24, 0.8187], ["O", "2i", 0.1948, 0.113, 0.8978], ["O", "2i", 0.3063, 0.8001, 0.1698], ["O", "2i", 0.3188, 0.4118, 0.8895], ["O", "2i", 0.3895, 0.2524, 0.6619], ["F", "2i", 0.0462, 0.4508, 0.2256], ["F", "2i", 0.12, 0.8776, 0.7306], ["F", "2i", 0.1106, 0.6898, 0.5012], ["F", "2i", 0.2724, 0.0518, 0.4186], ["F", "2i", 0.4249, 0.3894, 0.3762], ["F", "2i", 0.4213, 0.1966, 0.1445]], "relaxed_in": "r²SCAN+rVV10", "starting_structure": "a measured one, of the deuterated compound, from the Crystallography Open Database"}, "values": {"sites": {"Sb": {"Vzz_1e21_V_per_m2": 1.33, "asymmetry": 0.86, "Vzz_axis": "towards a neighbouring F", "isotope": "121Sb", "quadrupole_coupling_size_MHz": 17.4, "highest_NQR_line_MHz": 4.72}, "H1": {"Vzz_1e21_V_per_m2": 2.74, "asymmetry": 0.16, "isotope": "2H", "quadrupole_coupling_size_MHz": 0.189, "highest_NQR_line_MHz": 0.15}, "H2": {"Vzz_1e21_V_per_m2": 2.67, "asymmetry": 0.16, "isotope": "2H", "quadrupole_coupling_size_MHz": 0.184, "highest_NQR_line_MHz": 0.146}, "H3": {"Vzz_1e21_V_per_m2": 2.8, "asymmetry": 0.16, "isotope": "2H", "quadrupole_coupling_size_MHz": 0.193, "highest_NQR_line_MHz": 0.153}, "S": {"Vzz_1e21_V_per_m2": -5.23, "asymmetry": 0.39, "isotope": "33S", "quadrupole_coupling_size_MHz": 8.78, "highest_NQR_line_MHz": 4.5}, "O1": {"Vzz_1e21_V_per_m2": 15.7, "asymmetry": 0.77, "isotope": "17O", "quadrupole_coupling_size_MHz": 9.69, "highest_NQR_line_MHz": 2.66}, "O2": {"Vzz_1e21_V_per_m2": 11.7, "asymmetry": 0.07, "isotope": "17O", "quadrupole_coupling_size_MHz": 7.24, "highest_NQR_line_MHz": 2.17}, "O3": {"Vzz_1e21_V_per_m2": 15.6, "asymmetry": 0.75, "isotope": "17O", "quadrupole_coupling_size_MHz": 9.65, "highest_NQR_line_MHz": 2.66}, "O4": {"Vzz_1e21_V_per_m2": 15.3, "asymmetry": 0.75, "isotope": "17O", "quadrupole_coupling_size_MHz": 9.48, "highest_NQR_line_MHz": 2.61}, "F1": {"Vzz_1e21_V_per_m2": 16.0, "asymmetry": 0.12}, "F2": {"Vzz_1e21_V_per_m2": 16.0, "asymmetry": 0.12}, "F3": {"Vzz_1e21_V_per_m2": 16.3, "asymmetry": 0.15}, "F4": {"Vzz_1e21_V_per_m2": 16.5, "asymmetry": 0.03}, "F5": {"Vzz_1e21_V_per_m2": 15.9, "asymmetry": 0.05}, "F6": {"Vzz_1e21_V_per_m2": 16.0, "asymmetry": 0.02}}}, "ground_state": {"method": "r²SCAN+rVV10", "program": "dft", "energy_above_hull_meV_per_atom": 0, "magnetic_order": "none"}, "notes_on_the_results": {"notes": ["By Löwdin's projections, Sb's p orbital along the axis of Vzz holds 0.49 electrons, and the two across it 0.48 each on average. These counts move charge from anions to cations, so they compare only between sites with like neighbours, and to about 0.03 electron. In our tests an imbalance of under 0.2 electron followed the gradient poorly.", "Where the asymmetry is near 1, Vzz's sign and axis say little.", "The remaining notes are on the crystal's structure and ground state.", "Its volume ends 7% smaller than in the measured structure from which it began. The calculation leaves out thermal and zero-point expansion."]}, "run_times": {"this_property": ["r²SCAN+rVV10 single point with electric field gradients (30 atoms, 128 k-points): 21 s on 16 vCPUs (AMD EPYC).", "r²SCAN+rVV10 single point (30 atoms, 128 k-points): 25 s on 16 vCPUs (AMD EPYC).", "Together these used 12 vCPU-minutes."]}}